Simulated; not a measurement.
{"formula": "Sr2Ni2Sn2N", "space_group": "C2/m", "property": "electric field gradients and quadrupole couplings", "method": {"name": "r²SCAN", "program": "our DFT code", "known_error": "In our tests on 74 crystals, 83 quadrupole couplings of various elements lay typically 10% from the measured ones, and within 25% four times in five, though small ones can be far off."}, "notes": ["The gradients are for atoms at rest. Vzz is the tensor's principal value of largest size. A coupling is the size of eQVzz/h, for the isotope's tabulated quadrupole moment Q (Stone, IAEA, INDC(NDS)-0833, 2021).", "Spin–orbit coupling is left out, which can move the gradients at and beside Sn. In our tests it moved some heavy elements' by next to nothing, and Bi's in Bi₂Se₃ by over half.", "The gradient at Ni is less sure than the known error says. In our repeats of gradients over 0.3 × 10²¹ V/m² that passed our other checks, our DFT code's and VASP's sizes differed by over a quarter at 17 of 48 sites of Ni and 12 of 44 of Ir, against 4% of all others."], "caution": "Some of these results are doubtful; see the notes after them.", "values": {"sites": {"Sr": {"Vzz_1e21_V_per_m2": 3.87, "asymmetry": 0.15, "isotope": "87Sr", "quadrupole_coupling_size_MHz": 28.6, "highest_NQR_line_MHz": 4.75}, "Ni": {"Vzz_1e21_V_per_m2": 2.15, "asymmetry": 0.84, "isotope": "61Ni", "quadrupole_coupling_size_MHz": 8.43, "highest_NQR_line_MHz": 4.69}, "Sn": {"Vzz_1e21_V_per_m2": 13.5, "asymmetry": 0.06}, "N": {"Vzz_1e21_V_per_m2": -1.71, "asymmetry": 0.12, "Vzz_axis": "towards a neighbouring Ni", "isotope": "14N", "quadrupole_coupling_size_MHz": 0.846, "highest_NQR_line_MHz": 0.66}}}, "structure": {"cell": {"a": 11.641, "b": 4.153, "c": 7.546, "beta": 123.87}, "sites": [["Sr", "4i", 0.4399, 0, 0.1731], ["Ni", "4i", 0.1666, 0, 0.231], ["Sn", "4i", 0.1852, 0, 0.5928], ["N", "2a", 0, 0, 0]], "relaxed_in": "r²SCAN", "starting_structure": "a calculated one from the Alexandria database"}, "ground_state": {"method": "r²SCAN", "program": "our DFT code", "energy_above_hull_meV_per_atom": 8, "magnetic_order": "none"}, "notes_on_the_results": {"notes": ["By Löwdin's projections, N's p orbital along the axis of Vzz holds 1.41 electrons, and the two across it 1.40 each on average. These counts move charge from anions to cations, so they compare only between sites with like neighbours, and to about 0.03 electron. In our tests an imbalance of under 0.2 electron followed the gradient poorly.", "At Sr, Ni and Sn, a coarser mesh of k-points may change the gradient by up to a quarter, or by 0.04 × 10²¹ V/m² where it is small.", "Where the asymmetry is near 1, Vzz's sign and axis say little."]}, "run_times": {"this_property": ["Our DFT code, r²SCAN single point with electric field gradients, 2 runs (7 atoms): 20 s (1,344 k-points) and 32 s (2,673 k-points) on 16 vCPUs (AMD EPYC).", "Our DFT code, r²SCAN single point (7 atoms, 672 k-points): 15 s on 16 vCPUs (AMD EPYC).", "Together these used 18 vCPU-minutes."]}}